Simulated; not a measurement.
{"formula": "Mn3PS8", "space_group": "R-3m", "property": "effective masses", "method": {"name": "r²SCAN+rVV10 without spin–orbit coupling or phonons, as the bare bands' conductivity masses, averaged over each edge's carriers at 300 K", "program": "The DFT code and BoltzTraP2 26.3.1", "known_error": "We have no test on magnets, whose masses depend strongly on the functional."}, "notes": ["A carrier's mass is the harmonic mean over directions.", "The distance to the next band is the least at one k-point, among the states within 0.1 eV of the edge.", "The moments are held in their order, which a real crystal may have lost at 300 K. Another order, even of nearly the same energy, can halve or double a heavy mass.", "Values are capped at 50 mₑ. A heavier mass is only rough, and the interpolation's noise can make it far too light.", "The remaining notes are on the crystal's structure and ground state.", "Without a U, the gap in r²SCAN+rVV10 of a compound with moments on an open d shell can be several times too narrow.", "r²SCAN+rVV10 can choose the wrong magnetic order, or give one to a crystal that really has none."], "caution": "Some of these results are doubtful; see the notes after them.", "structure": {"cell": {"a": 6.658, "c": 17.195}, "sites": [["Mn", "9d", 0.5, 0, 0.5], ["P", "3b", 0, 0, 0.5], ["S", "6c", 0, 0, 0.2434], ["S", "18h", 0.1642, 0.8358, 0.5744]], "relaxed_in": "r²SCAN+rVV10", "starting_structure": "a calculated one from the Alexandria database"}, "values": {"electron_mass_mₑ": 0.92, "electron_masses_by_direction_mₑ": {"in the ab plane": 0.62, "along c": 33}, "electron_density_of_states_mass_mₑ": 4.0, "effective_density_of_conduction_states_at_300_K_per_cm3": 2e+20, "distance_to_the_next_conduction_band_of_its_spin_eV": 0.0, "hole_mass_mₑ": 1.4, "hole_masses_by_direction_mₑ": {"in the ab plane": 0.92, "along c": "over 50"}, "hole_density_of_states_mass_mₑ": 7.0, "effective_density_of_valence_states_at_300_K_per_cm3": 4.6e+20, "distance_to_the_next_valence_band_of_its_spin_eV": 0.62}, "ground_state": {"method": "r²SCAN+rVV10", "program": "dft", "energy_above_hull_meV_per_atom": 29, "magnetic_order": "antiferromagnetic"}, "notes_on_the_results": {"notes": ["Two bands of one spin meet at the conduction bottom.", "Holes: 0.92 mₑ in the ab plane and 54 along c, with a harmonic mean of 1.37. Their density-of-states mass, with all bands and valleys, is 6.98 mₑ. At the edge's own wavevector, the next band of its spin lies 0.93 eV lower. Among the states within 0.1 eV of the edge, that vertical distance falls to about 0.62 eV.", "The real crystal may be a metal, without these band edges.", "The magnetic cell is twice as large as the crystal's primitive cell. That folds the bands, so the next band can be the same one, brought from another wavevector."]}, "run_times": {"this_property": ["r²SCAN+rVV10 single point with band energies, 6 runs (24 atoms, 108 k-points, spin-polarised): from 11 s (bands at 1 k-point) to 82 s (bands at 320 k-points) on 16 vCPUs (AMD EPYC), summing to 4.6 min.", "BoltzTraP2, band interpolation and Boltzmann transport (24 atoms, 16 bands, 420 irreducible k-points): 7 s on 4 vCPUs (Intel Xeon).", "Together these used 74 vCPU-minutes."]}}